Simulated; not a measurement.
{"formula": "WFe3", "space_group": "P4/mmm", "property": "orbital make-up of the electronic states", "method": {"name": "r²SCAN, with Löwdin's projections of the states", "program": "our DFT code", "known_error": "In our tests on 61 crystals, our DFT code and VASP agreed within 0.05 eV on a centre and 1 point on a share nine times in ten, but another choice of orbitals often changes a share by 10 to 60% of itself, and typically moves a centre by 0.1 eV, or by 0.3 for an early metal's d and 0.7 for a metal's p."}, "notes": ["Our DFT code projects the states on free atoms' orbitals, made orthogonal by Löwdin's method, and our own script averages over energy, so counts and shares are approximate.", "A shell's centre is the mean energy of the middle 80% of its filled states, over all its element's atoms, and its marks are the means around their 10% and 90% points. Its count includes its share of the bonds, so a formally empty shell has one too.", "Energies are from the Fermi level, and states are counted down to −12 eV, or −17 for W 5d. A shell may have gaps between its marks, so its centre is a mean and needn't be a level. Weight in a distant band can pull a mark far out, and the centre too.", "Densities of states are of both spins, and are converged to about 5%, except beside narrow peaks and in dips. Those at the Fermi level are averaged over about 0.1 eV, so beside a steep edge they take in its tail.", "The rest of the states lies in shells that aren't named, such as most elements' outer s, or in no orbital, as between the atoms. Most metals' empty p shells aren't projected on, so their neighbours' counts and shares take in part of that weight.", "These states are calculated without spin–orbit coupling, which would split W 5d.", "The remaining notes are on the crystal's structure and ground state.", "r²SCAN puts the magnetic metals Cr, Fe and Co too low in energy beside many of their compounds, so one that has been made can seem unstable, most of all where that element is among its competing phases.", "r²SCAN can give a metal moments that are too large, or that the real one lacks, and can choose the wrong order."], "values": {"filled_shells": {"W 5d": {"electrons_per_atom": 5.1, "centre_eV": -2.88, "lower_mark_eV": -5.1, "upper_mark_eV": -0.6}, "Fe 3d": {"electrons_per_atom": 6.7, "centre_eV": -2.47, "lower_mark_eV": -4.5, "upper_mark_eV": -0.8}}, "states_at_the_fermi_level_per_eV_per_atom": 0.52, "mean_states_per_eV_per_atom_in_ranges_from_the_fermi_level": {"−1.5 to 0 eV": 1.22, "−0.3 to 0 eV": 0.62, "0 to 0.3 eV": 0.52, "0 to 1.5 eV": 0.61}, "shares_at_the_fermi_level_percent": {"Fe 3d": 53, "W 5d": 31, "the rest": 16}, "states_at_the_fermi_level_per_eV_per_atom_of_its_element": {"W 5d": 0.64, "Fe 3d": 0.37}}, "structure": {"cell": {"a": 2.913, "c": 5.921}, "sites": [["W", "1a", 0, 0, 0], ["Fe", "1b", 0, 0, 0.5], ["Fe", "2h", 0.5, 0.5, 0.2655]], "relaxed_in": "r²SCAN", "starting_structure": "a calculated one from the Alexandria database"}, "ground_state": {"method": "r²SCAN", "program": "our DFT code", "energy_above_hull_meV_per_atom": 103, "magnetic_order": "ferromagnetic"}, "notes_on_the_results": {"notes": ["Within 1.5 eV of the Fermi level the density of states, per eV and atom and averaged over about 0.1 eV, is highest (1.83) at the lower end of that range. Within 1.5 eV of the Fermi level it is lowest (0.42) at +0.55 eV."]}, "run_times": {"this_property": ["Our DFT code, r²SCAN single point with density of states (4 atoms, 864 k-points, 5,324-point k-mesh for the density of states, spin-polarised): 44 s on 4 vCPUs (Intel Xeon)."]}}